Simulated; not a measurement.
{"series": "NH at the O vacancy of amorphous SiO₂ in a stack of SiO₂ on Si(001) (model 2), by its depth at interface 1, Si(001) under SiO₂", "what_changes": "its depth, and with it the local bonds and strain, which differ from site to site", "about": "These values are gathered from the members' own records, and the series may have further members that aren't given here. A pair of members is compared in the methods that have both. The methods disagree on it if two put it in opposite orders, each by more than any stated margin, and it's otherwise too close to tell if one is within that margin. Signs are counted likewise. A percentage is null where the mean size is within the margin. Agreement between methods doesn't show that they're right.", "quantities": [{"quantity": "the binding energy against the free atoms or radicals, in eV, with the Fermi level at mid-gap in Si", "methods_and_checks": ["Plane-wave PAW DFT, with waves that fade out about a cutoff of 510 eV and end at 561, the one k-point (¼, ¼, ¼) and 0.01 eV of Gaussian smearing. The meta-GGA r²SCAN and the screened hybrid HSE06 each relaxed all the atoms, at a fixed lattice. The learned potential PET-MAD proposed the forms. Each defect is in its lowest held charge, and a group such as OH is whole unless a note says otherwise. A layer's band edges are calculated apart, in the same functional on a k-mesh, and lined up by the potential at its inner atoms. They are the bulk material's, and lack a thin layer's confinement, though a monolayer's are those of the lone sheet. A crystal's have r²SCAN's shift from spin–orbit coupling, which nothing else has, and a glass's lie in the tails of its bands. Against 10 measured activation energies of H₂'s reaction with dangling bonds and of the H's loss, with zero-point terms, HSE06 was 0.35 eV off on average (16% of their size). That missed our marks, but beat predicting no change between like cases. The others' mean misses were: HISS 0.36 eV (17%), r²SCAN 0.39 eV (18%). At the Si and Ge of a channel, its barriers counted from H₂ in the gas were on average 0.33 eV too low (21%), and its energies to free an H atom 0.48 eV too high (18%). Some of the measured barriers count from H₂ dissolved in the oxide, which could move that first error by 0.1 eV (6%) either way. Those are all in Si, SiGe, SiC or SiO₂, and no other material's, passivant's or step's energy was checked. r²SCAN's anharmonic X–H stretches were on average 2.6% from 12 measured ones, some of them on free surfaces. That failed our check, as it did no better between like cases than predicting no change. Against 10 measured levels of dangling bonds at Si and SiC under SiO₂, HSE06 was 0.58 eV off on average (28% of the gap). That failed our check, as it did no better between like cases than predicting no change. On Si its +1/0 levels were on average 0.31 eV too low (28%), and its 0/−1 levels 0.13 eV too high (12%). On SiC those of a C adatom over a second-layer C, which may not be the measured centre, were 2.01 eV too high (62%). Against 46 measured levels of main-group defects in bulk crystals, placed in the middle of such stacks' channels, HSE06 gave a value for 43, and was 0.13 eV off on average (7% of the gap). That missed our marks, but beat predicting no change between like cases. Against 24 measured levels of transition metals placed likewise, HSE06 was 0.18 eV off on average (13% of the gap). That passed our check. Against 9 measured levels in insulators, which are less surely assigned, HSE06 gave a value for 7, and was 0.54 eV off on average (8% of the insulator's calculated gap), mostly too low. That missed our marks, but beat predicting no change between like cases. Against 36 measured valence offsets at insulators, HSE06 was 0.73 eV off on average (36% of their size), mostly too low. That missed our marks, but beat predicting no change between like cases. HSE06's isotropic hyperfine couplings were a median of 22% from 9 measured ones. That missed our marks, but beat predicting no change between like cases. For SiO₂ on Si(001) (model 2), the HSE06 barrier for holes from Si into amorphous SiO₂, as a mean over its interfaces, is 0.73 eV (16%) under the median of 4 laboratories' measurements. For SiO₂ on Si(001) (model 2), the HSE06 barrier for electrons from the valence edge of Si into amorphous SiO₂, as a mean over its interfaces, is 0.51 eV (12%) under the median of 2 laboratories' measurements. "], "members": [{"member": "at a depth of -0.8 Å (O238, which was bonded to two Si)", "HSE06": 4.89, "HISS": 4.98, "r²SCAN": 5.05}, {"member": "at a depth of 0.2 Å (O183, which was bonded to two Si)", "note": "In HSE06's charge −1 the group has come apart, as H259 has left it. In HSE06's charge −2 the group has come apart, as H259 has left it. With the passivant: In charge −1 and −2 the atoms ended in different forms in HSE06 and r²SCAN, so part of their difference is one of structure.", "HSE06": 6.31, "HISS": 6.48, "r²SCAN": 6.37}, {"member": "at a depth of 1.4 Å (O191, which was bonded to two Si)", "note": "With the passivant: In charge 0 the atoms ended in different forms in HSE06 and r²SCAN, so part of their difference is one of structure.", "HSE06": 5.65, "HISS": 5.78, "r²SCAN": 5.83}, {"member": "at a depth of 5.2 Å (O216, which was bonded to two Si)", "HSE06": 6.77, "HISS": 7.0, "r²SCAN": 6.85}], "agreement": {"margin": 0.05, "all methods": {"on_each_member's_sign": {"agree": 4, "disagree": 0}, "on_each_pair's_order": {"agree": 6, "disagree": 0}}, "HISS against HSE06": {"on_each_member's_sign": {"agree": 4, "disagree": 0}, "on_each_pair's_order": {"agree": 6, "disagree": 0}, "mean_difference": 0.155, "mean_absolute_difference_as_percent_of_the_mean_size": 2.6, "mean_absolute_difference_in_changes_between_members_as_percent_of_their_mean_size": 7.3}, "r²SCAN against HSE06": {"on_each_member's_sign": {"agree": 4, "disagree": 0}, "on_each_pair's_order": {"agree": 6, "disagree": 0}, "mean_difference": 0.12, "mean_absolute_difference_as_percent_of_the_mean_size": 2.0, "mean_absolute_difference_in_changes_between_members_as_percent_of_their_mean_size": 7.0}}}, {"quantity": "the energy that passivation takes up, in eV, with atoms exchanged with their elements and the Fermi level at mid-gap in Si", "methods_and_checks": ["Plane-wave PAW DFT, with waves that fade out about a cutoff of 510 eV and end at 561, the one k-point (¼, ¼, ¼) and 0.01 eV of Gaussian smearing. The meta-GGA r²SCAN and the screened hybrid HSE06 each relaxed all the atoms, at a fixed lattice. The learned potential PET-MAD proposed the forms. Each defect is in its lowest held charge, and a group such as OH is whole unless a note says otherwise. A layer's band edges are calculated apart, in the same functional on a k-mesh, and lined up by the potential at its inner atoms. They are the bulk material's, and lack a thin layer's confinement, though a monolayer's are those of the lone sheet. A crystal's have r²SCAN's shift from spin–orbit coupling, which nothing else has, and a glass's lie in the tails of its bands. Against 10 measured activation energies of H₂'s reaction with dangling bonds and of the H's loss, with zero-point terms, HSE06 was 0.35 eV off on average (16% of their size). That missed our marks, but beat predicting no change between like cases. The others' mean misses were: HISS 0.36 eV (17%), r²SCAN 0.39 eV (18%). At the Si and Ge of a channel, its barriers counted from H₂ in the gas were on average 0.33 eV too low (21%), and its energies to free an H atom 0.48 eV too high (18%). Some of the measured barriers count from H₂ dissolved in the oxide, which could move that first error by 0.1 eV (6%) either way. Those are all in Si, SiGe, SiC or SiO₂, and no other material's, passivant's or step's energy was checked. r²SCAN's anharmonic X–H stretches were on average 2.6% from 12 measured ones, some of them on free surfaces. That failed our check, as it did no better between like cases than predicting no change. Against 10 measured levels of dangling bonds at Si and SiC under SiO₂, HSE06 was 0.58 eV off on average (28% of the gap). That failed our check, as it did no better between like cases than predicting no change. On Si its +1/0 levels were on average 0.31 eV too low (28%), and its 0/−1 levels 0.13 eV too high (12%). On SiC those of a C adatom over a second-layer C, which may not be the measured centre, were 2.01 eV too high (62%). Against 46 measured levels of main-group defects in bulk crystals, placed in the middle of such stacks' channels, HSE06 gave a value for 43, and was 0.13 eV off on average (7% of the gap). That missed our marks, but beat predicting no change between like cases. Against 24 measured levels of transition metals placed likewise, HSE06 was 0.18 eV off on average (13% of the gap). That passed our check. Against 9 measured levels in insulators, which are less surely assigned, HSE06 gave a value for 7, and was 0.54 eV off on average (8% of the insulator's calculated gap), mostly too low. That missed our marks, but beat predicting no change between like cases. Against 36 measured valence offsets at insulators, HSE06 was 0.73 eV off on average (36% of their size), mostly too low. That missed our marks, but beat predicting no change between like cases. HSE06's isotropic hyperfine couplings were a median of 22% from 9 measured ones. That missed our marks, but beat predicting no change between like cases. For SiO₂ on Si(001) (model 2), the HSE06 barrier for holes from Si into amorphous SiO₂, as a mean over its interfaces, is 0.73 eV (16%) under the median of 4 laboratories' measurements. For SiO₂ on Si(001) (model 2), the HSE06 barrier for electrons from the valence edge of Si into amorphous SiO₂, as a mean over its interfaces, is 0.51 eV (12%) under the median of 2 laboratories' measurements. "], "members": [{"member": "at a depth of -0.8 Å (O238, which was bonded to two Si)", "HSE06": -1.42, "HISS": -1.68, "r²SCAN": -1.59}, {"member": "at a depth of 0.2 Å (O183, which was bonded to two Si)", "note": "In HSE06's charge −1 the group has come apart, as H259 has left it. In HSE06's charge −2 the group has come apart, as H259 has left it. With the passivant: In charge −1 and −2 the atoms ended in different forms in HSE06 and r²SCAN, so part of their difference is one of structure.", "HSE06": -2.84, "HISS": -3.18, "r²SCAN": -2.91}, {"member": "at a depth of 1.4 Å (O191, which was bonded to two Si)", "note": "With the passivant: In charge 0 the atoms ended in different forms in HSE06 and r²SCAN, so part of their difference is one of structure.", "HSE06": -2.18, "HISS": -2.48, "r²SCAN": -2.37}, {"member": "at a depth of 5.2 Å (O216, which was bonded to two Si)", "HSE06": -3.31, "HISS": -3.69, "r²SCAN": -3.39}], "agreement": {"margin": 0.05, "all methods": {"on_each_member's_sign": {"agree": 4, "disagree": 0}, "on_each_pair's_order": {"agree": 6, "disagree": 0}}, "HISS against HSE06": {"on_each_member's_sign": {"agree": 4, "disagree": 0}, "on_each_pair's_order": {"agree": 6, "disagree": 0}, "mean_difference": -0.32, "mean_absolute_difference_as_percent_of_the_mean_size": 13.1, "mean_absolute_difference_in_changes_between_members_as_percent_of_their_mean_size": 6.3}, "r²SCAN against HSE06": {"on_each_member's_sign": {"agree": 4, "disagree": 0}, "on_each_pair's_order": {"agree": 6, "disagree": 0}, "mean_difference": -0.128, "mean_absolute_difference_as_percent_of_the_mean_size": 5.2, "mean_absolute_difference_in_changes_between_members_as_percent_of_their_mean_size": 7.1}}}]}